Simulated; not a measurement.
{"material": "amorphous SiO₂/largely crystalline HfO₂ with an oxide layer of 50% Ca and 50% U", "family": "dipole layers between amorphous silica and largely crystalline hafnia", "design": {"dopant": "U", "codopant": "Ca", "share": 50}, "added_cations_1e14_per_cm2": {"Ca": 3.63, "U": 3.63}, "method": "Learned potentials made this structure. NEP89 quenched the two films, and PET-MAD relaxed them, and then, with every mass set to 25 u, melted the middle of the stack at 5000 K, held it at 3200 K for 4.5 ps, cooled it to 1400 K in 9 ps and then to 100 K, and relaxed it. r²SCAN at 500 eV (PAW, Γ point, dipole correction) then relaxed it for up to 12 steps, towards 0.12 eV/Å. Atoms tagged 0 stayed where the potentials put them, and those tagged 2 moved as one body. The undoped stacks' and crystalline oxides' values were calculated beforehand in the DFT code, with the same PAW files. A threshold shift is the vacuum step of a blank, which is the same stack with a layer of HfO₂, less this stack's.", "check_against_measurements": "This method missed its check: for six elements, differences between mean shifts were 0.32 V off, where 0.25 was allowed and predicting no change gives 0.44. That supports a large change's direction, and not its size. The other quantities are unchecked. No measured shift was compared for Ca. No measured shift was compared for U.", "limits": "There is no silicon channel, gate metal or fixed charge, and the layer was put at the interface by hand. The potentials have no explicit long-range electrostatics. PET-MAD's energies favour large dipoles more than r²SCAN's do, so it probably exaggerates differences between layers. The slab's free faces can set its gap. The melt's height is fixed by an assumed volume for each oxide, which the added thickness mostly repeats.", "note": "This is one small glass. Its step scatters from glass to glass by 0.6 to 1.2 V, depending on the layer, so only the mean of many is a prediction. A state's shares are as the DFT code divides it among the atoms, and another division would give other shares.", "zero_of_the_shifts": "The blank only adds HfO₂ to HfO₂, which should shift nothing, yet its vacuum step lies 0.26 ± 0.05 V from that of the stack with no layer, for an unknown cause. So the zero of these shifts is unsure by about that much, and those from the blank were mostly more negative than the measured ones.", "threshold_shift_of_all_cells_V": {"mean": -0.321, "standard_error": 0.074, "cells": 124, "mean_from_the_stack_with_no_layer": -0.041}, "r2SCAN": {"vacuum_step_hafnia_less_silica_eV": -3.007, "slab_gap_eV": 0.596, "highest_filled_state_shares": {"O": 0.93, "Si": 0.04, "Hf": 0.0, "U": 0.03, "Ca": 0.0}, "lowest_empty_state_shares": {"O": 0.13, "Si": 0.0, "Hf": 0.01, "U": 0.86, "Ca": 0.0}, "threshold_shift_V": 2.123, "largest_force_left_eV_per_angstrom": 0.935, "dopants": {"Ca": {"effective_coordination_number": 4.62, "oxygen_bond_angstrom": 2.367, "share_of_its_oxygens_on_Si": 0.12, "share_of_its_oxygens_on_Hf": 0.56}, "U": {"effective_coordination_number": 4.8, "oxygen_bond_angstrom": 2.024, "share_of_its_oxygens_on_Si": 0.05, "share_of_its_oxygens_on_Hf": 0.68}}, "Si_O_Si_bridges": 47, "oxygens_on_one_Si": 3, "O_O_bonds": 0}, "structure_from_the_learned_potentials": {"cell_angstrom": [10.5, 10.5, 30.0], "elements": "O Si O O O O Si O O O Si O O Si O O Si Si Si O O Si O O O Si Si O Si O O O Si O O Si Si O O Si O Si O Si O O O O Si Si O O Si O O Si O O Si O O O O O O O Si O O O Si O O O Hf O O O O O Hf O O Hf O O Hf O O O Hf O O O Hf O O O Hf O Hf O O O O O O O O O O O Hf O O Hf Hf Hf O O Hf O O Hf Hf Hf Hf Hf Hf Hf O O O Hf Hf Hf O O O O O O Hf O O O O O U O U Ca O O U O Ca O Ca O Ca O O U O O O O", "tags": "010010001011001101110100101100110100100110001000000100100001011101101111112212221112112212212112212111222112122222112122222121222111111121111212111111111111111111111111", "positions_angstrom": [[7.891, 5.193, 6.553], [9.31, 1.794, 10.692], [6.822, 0.282, 8.283], [1.609, 0.13, 8.234], [2.135, 1.132, 10.366], [0.536, 1.276, 6.112], [8.693, 3.921, 7.218], [8.406, 7.182, 8.255], [3.554, 8.888, 12.392], [0.491, 7.145, 8.147], [8.763, 4.69, 10.329], [7.823, 1.736, 10.096], [2.058, 3.404, 5.604], [9.74, 7.282, 9.193], [9.634, 6.086, 10.344], [6.987, 8.923, 10.197], [4.563, 2.6, 8.492], [2.413, 8.022, 11.66], [3.113, 5.096, 11.804], [7.24, 4.911, 10.831], [5.439, 8.671, 7.986], [9.99, 9.334, 11.433], [3.94, 5.146, 5.465], [1.858, 6.798, 5.874], [2.976, 5.215, 10.155], [4.308, 0.776, 6.163], [5.953, 5.871, 11.199], [0.961, 8.775, 11.884], [6.03, 9.64, 9.137], [7.02, 7.79, 6.08], [6.139, 9.614, 12.573], [10.385, 0.014, 14.414], [7.302, 1.797, 8.549], [9.842, 8.73, 9.913], [4.41, 7.724, 5.719], [0.564, 7.515, 6.551], [7.113, 8.606, 11.792], [9.622, 7.086, 5.923], [4.414, 2.258, 5.415], [3.769, 1.016, 10.634], [10.024, 7.925, 16.189], [1.221, 1.483, 9.036], [6.127, 2.892, 8.59], [3.434, 6.524, 6.201], [4.783, 5.142, 12.079], [3.928, 3.719, 7.537], [5.436, 10.142, 5.806], [4.317, 1.161, 7.755], [8.194, 6.815, 6.674], [3.628, 3.622, 5.948], [8.135, 2.38, 7.265], [2.492, 6.552, 12.348], [0.884, 2.815, 6.533], [3.536, 6.479, 7.81], [10.187, 1.694, 9.353], [1.424, 10.497, 6.612], [8.848, 4.271, 8.778], [2.868, 0.084, 5.875], [5.616, 8.594, 6.37], [9.449, 3.404, 11.234], [0.703, 9.109, 6.293], [6.616, 7.087, 12.048], [2.337, 3.927, 12.499], [4.751, 10.35, 9.956], [10.112, 3.799, 6.444], [4.146, 2.477, 10.03], [3.631, 6.511, 9.42], [1.507, 2.741, 8.049], [5.22, 6.469, 9.864], [8.674, 8.779, 12.235], [4.597, 10.005, 12.925], [2.855, 7.81, 10.083], [1.484, 4.917, 15.271], [5.639, 7.41, 15.864], [10.137, 0.705, 23.056], [8.389, 10.089, 22.769], [9.82, 0.491, 11.519], [6.637, 9.767, 24.581], [8.388, 7.366, 22.577], [8.384, 2.116, 22.57], [1.29, 2.205, 20.509], [1.953, 3.928, 19.785], [10.04, 0.501, 17.059], [4.886, 8.62, 24.158], [4.912, 0.964, 18.92], [8.95, 5.546, 15.889], [1.386, 8.621, 24.162], [1.385, 4.843, 22.772], [0.071, 4.067, 17.636], [4.886, 10.09, 22.766], [8.386, 3.367, 24.156], [4.109, 0.89, 12.208], [8.387, 4.841, 22.769], [10.13, 6.256, 20.993], [8.412, 7.608, 20.458], [3.137, 2.074, 24.525], [3.141, 7.326, 24.534], [8.419, 6.204, 18.97], [6.636, 5.954, 23.06], [5.09, 6.307, 18.848], [6.545, 4.884, 19.215], [10.152, 0.906, 20.792], [4.884, 4.842, 22.77], [6.633, 7.326, 24.529], [6.635, 2.075, 24.523], [3.123, 6.298, 20.759], [10.095, 3.442, 20.716], [4.882, 7.367, 22.574], [6.626, 0.932, 20.91], [4.884, 2.116, 22.569], [10.133, 2.073, 24.528], [1.386, 10.091, 22.769], [3.136, 0.705, 23.054], [1.383, 7.369, 22.579], [8.0, 1.326, 13.692], [10.16, 10.225, 18.932], [8.388, 8.619, 24.16], [8.372, 2.324, 20.469], [3.135, 9.767, 24.582], [1.383, 2.118, 22.572], [4.885, 3.367, 24.155], [10.138, 9.766, 24.585], [10.134, 7.324, 24.538], [1.36, 7.686, 20.4], [10.136, 5.957, 23.063], [5.006, 2.242, 20.484], [1.384, 3.369, 24.158], [6.638, 0.704, 23.054], [3.135, 5.957, 23.062], [3.068, 10.208, 18.922], [3.17, 3.802, 17.139], [8.294, 0.938, 18.987], [6.63, 6.213, 20.921], [4.888, 9.176, 16.202], [4.872, 7.561, 20.39], [8.671, 3.78, 16.73], [6.635, 4.515, 24.583], [10.401, 6.209, 13.726], [6.656, 8.748, 20.565], [3.122, 6.426, 17.086], [1.468, 1.143, 18.807], [10.135, 4.514, 24.585], [10.079, 4.948, 19.365], [3.134, 4.515, 24.585], [8.411, 8.891, 18.664], [7.699, 2.05, 16.314], [3.138, 1.252, 20.88], [4.549, 10.088, 14.516], [8.943, 0.853, 15.226], [9.976, 2.869, 15.309], [0.442, 6.439, 15.547], [7.758, 7.174, 16.825], [1.069, 6.352, 18.87], [6.626, 9.951, 16.853], [6.665, 10.161, 18.902], [6.707, 3.442, 20.733], [4.899, 5.358, 15.929], [6.732, 4.775, 17.158], [0.344, 3.965, 13.347], [8.361, 3.673, 18.86], [1.274, 2.399, 16.684], [3.189, 8.822, 20.484], [4.996, 8.922, 18.648], [2.989, 5.172, 18.533], [10.08, 8.753, 20.584], [3.228, 9.934, 17.018], [4.698, 3.845, 19.359], [1.321, 9.073, 18.833]]}, "structure_after_r2SCAN": {"cell_angstrom": [10.5, 10.5, 30.0], "elements": "O Si O O O O Si O O O Si O O Si O O Si Si Si O O Si O O O Si Si O Si O O O Si O O Si Si O O Si O Si O Si O O O O Si Si O O Si O O Si O O Si O O O O O O O Si O O O Si O O O Hf O O O O O Hf O O Hf O O Hf O O O Hf O O O Hf O O O Hf O Hf O O O O O O O O O O O Hf O O Hf Hf Hf O O Hf O O Hf Hf Hf Hf Hf Hf Hf O O O Hf Hf Hf O O O O O O Hf O O O O O U O U Ca O O U O Ca O Ca O Ca O O U O O O O", "tags": "010010001011001101110100101100110100100110001000000100100001011101101111112212221112112212212112212111222112122222112122222121222111111121111212111111111111111111111111", "positions_angstrom": [[7.891, 5.193, 6.553], [9.265, 1.79, 10.944], [6.822, 0.282, 8.283], [1.609, 0.13, 8.234], [2.189, 1.103, 10.341], [0.536, 1.276, 6.112], [8.693, 3.921, 7.218], [8.406, 7.182, 8.255], [3.621, 8.851, 12.31], [0.491, 7.145, 8.147], [8.808, 4.731, 10.303], [7.864, 1.735, 10.091], [2.058, 3.404, 5.604], [9.74, 7.282, 9.193], [9.659, 6.13, 10.342], [6.981, 8.928, 10.217], [4.563, 2.6, 8.492], [2.451, 7.947, 11.651], [3.229, 5.055, 11.797], [7.283, 4.972, 10.826], [5.439, 8.671, 7.986], [10.054, 9.244, 11.407], [3.94, 5.146, 5.465], [1.858, 6.798, 5.874], [3.056, 5.167, 10.166], [4.308, 0.776, 6.163], [6.013, 5.903, 11.201], [0.979, 8.605, 11.923], [6.03, 9.64, 9.137], [7.02, 7.79, 6.08], [6.204, 9.67, 12.647], [10.394, 0.458, 14.059], [7.302, 1.797, 8.549], [9.846, 8.71, 9.897], [4.41, 7.724, 5.719], [0.564, 7.515, 6.551], [7.135, 8.631, 11.798], [9.622, 7.086, 5.923], [4.414, 2.258, 5.415], [3.79, 1.02, 10.594], [9.69, 7.734, 15.991], [1.221, 1.483, 9.036], [6.127, 2.892, 8.59], [3.434, 6.524, 6.201], [4.878, 5.149, 12.128], [3.928, 3.719, 7.537], [5.436, 10.142, 5.806], [4.317, 1.161, 7.755], [8.194, 6.815, 6.674], [3.628, 3.622, 5.948], [8.135, 2.38, 7.265], [2.612, 6.497, 12.39], [0.884, 2.815, 6.533], [3.536, 6.479, 7.81], [10.267, 1.809, 9.575], [1.424, 10.497, 6.612], [8.848, 4.271, 8.778], [2.868, 0.084, 5.875], [5.616, 8.594, 6.37], [9.554, 3.56, 11.151], [0.703, 9.109, 6.293], [6.598, 7.135, 12.097], [2.526, 3.866, 12.529], [4.765, 10.33, 9.966], [10.112, 3.799, 6.444], [4.174, 2.493, 10.038], [3.657, 6.484, 9.408], [1.507, 2.741, 8.049], [5.234, 6.486, 9.89], [8.694, 8.779, 12.26], [4.602, 10.016, 12.84], [2.838, 7.745, 10.076], [1.292, 4.778, 14.973], [5.237, 7.419, 15.531], [9.744, 0.92, 22.661], [7.996, 10.304, 22.374], [10.011, 0.326, 11.39], [6.244, 9.982, 24.185], [7.995, 7.58, 22.182], [7.992, 2.33, 22.174], [0.862, 2.434, 20.084], [1.217, 4.053, 18.947], [9.564, 0.592, 16.607], [4.493, 8.834, 23.763], [4.541, 1.195, 18.519], [8.316, 5.563, 15.223], [0.992, 8.836, 23.766], [0.992, 5.057, 22.376], [-0.494, 4.662, 16.993], [4.493, 10.304, 22.371], [7.993, 3.581, 23.76], [4.148, 0.912, 12.169], [7.994, 5.055, 22.374], [9.714, 6.444, 20.567], [8.028, 7.783, 20.052], [2.744, 2.289, 24.13], [2.748, 7.54, 24.139], [7.97, 6.377, 18.558], [6.243, 6.169, 22.665], [4.727, 6.547, 18.459], [6.209, 5.093, 18.8], [9.757, 1.135, 20.37], [4.491, 5.056, 22.375], [6.24, 7.541, 24.133], [6.242, 2.289, 24.128], [2.77, 6.455, 20.378], [9.679, 3.67, 20.373], [4.489, 7.581, 22.179], [6.25, 1.125, 20.51], [4.491, 2.33, 22.174], [9.74, 2.288, 24.133], [0.993, 10.305, 22.373], [2.743, 0.92, 22.659], [0.99, 7.583, 22.184], [8.76, 1.915, 12.599], [9.746, 10.434, 18.422], [7.995, 8.833, 23.765], [8.016, 2.521, 20.051], [2.742, 9.982, 24.186], [0.99, 2.332, 22.176], [4.492, 3.581, 23.76], [9.745, 9.98, 24.189], [9.74, 7.538, 24.142], [0.938, 7.926, 20.026], [9.743, 6.171, 22.668], [4.608, 2.441, 20.095], [0.991, 3.583, 23.762], [6.245, 0.918, 22.658], [2.742, 6.171, 22.667], [2.632, 10.418, 18.562], [3.031, 4.099, 16.818], [7.869, 1.164, 18.534], [6.227, 6.414, 20.542], [4.432, 9.126, 16.014], [4.487, 7.778, 20.051], [8.122, 3.941, 16.226], [6.242, 4.729, 24.188], [10.258, 6.033, 13.401], [6.261, 8.947, 20.213], [2.714, 6.651, 16.623], [1.037, 1.36, 18.386], [9.742, 4.728, 24.19], [9.775, 5.137, 18.935], [2.741, 4.729, 24.19], [8.0, 9.094, 18.323], [7.356, 2.22, 15.362], [2.728, 1.494, 20.473], [4.384, 10.171, 14.42], [8.812, 1.154, 14.529], [9.724, 3.008, 15.033], [0.081, 6.247, 15.242], [7.397, 7.305, 16.283], [0.78, 6.581, 18.532], [6.212, 9.982, 16.581], [6.273, 10.344, 18.556], [6.334, 3.625, 20.248], [4.405, 5.398, 15.227], [6.219, 4.782, 16.799], [0.374, 3.856, 12.958], [8.065, 3.825, 18.408], [1.018, 2.852, 16.401], [2.781, 9.012, 20.15], [4.558, 9.122, 18.356], [2.724, 5.466, 18.164], [9.671, 8.951, 20.216], [2.792, 10.065, 16.705], [4.189, 4.137, 19.182], [0.918, 9.294, 18.488]]}, "run_times": ["melt and quench of 2 cells with the learned potential PET-MAD, 64 runs (168 atoms): 3,967 to 7,503 s each on 4 vCPUs (AMD EPYC).", "r²SCAN relaxation, 128 runs (168 atoms): 435 to 2,648 s each on 16 vCPUs (AMD EPYC, Intel Xeon).", "HSE06 single point, 4 runs (168 atoms): 721 to 2,052 s each on 16 vCPUs (AMD EPYC, Intel Xeon)."]}